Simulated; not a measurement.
{"formula": "Sr2SnMoO6", "space_group": "P2_1/c", "property": "surface energy and work function", "of": {"face": "(0 1 0)", "termination": "half a plane of O, with half a plane of O at 0.30 Å and Sr2SnMoO2 at 1.55 Å beneath it as cut"}, "method": {"name": "r²SCAN on a slab", "program": "dft", "known_error": "In our r²SCAN tests on four faces of Fe and Ni, work functions were 0.25 to 1.0 eV too low, and Fe's mean surface energy matched measurement; other magnets' are untested."}, "notes": ["The slab was started in the crystal's magnetic order, and no other was tried at the face.", "The surface stress is rough: in our test on one face of a metal, it went from 0.8 to 1.9 N/m with the mesh and the thickness.", "The moments are sizes, for each element's outermost atoms, however deep those lie. Each is within a sphere whose radius is about 0.4 of its atom's shortest bond, so a change in that bond at the face changes the value by that alone.", "The cut isn't flat, but goes round some atoms.", "The cut breaks 21.6 Sr–O (2.55 to 3.06 Å) and 8.7 Sn–O (2.07 Å) bonds per nm², for the two new faces together.", "The slab is bare and stoichiometric. A learned potential (PET-OMat) chose its cut and starting positions, from which r²SCAN relaxed it. A reconstruction may have been missed, and no other thickness was tried.", "The values leave out spin–orbit coupling.", "The remaining notes are on the crystal's structure and ground state.", "r²SCAN can choose the wrong magnetic order, or give one to a crystal that really has none."], "caution": "Some of these results are doubtful; see the notes after them.", "structure": {"cell": {"a": 5.68, "b": 5.662, "c": 9.911, "beta": 124.86}, "sites": [["Sr", "4e", 0.2544, 0.0223, 0.7501], ["Sn", "2a", 0, 0, 0], ["Mo", "2d", 0.5, 0, 0.5], ["O", "4e", 0.1793, 0.0136, 0.2466], ["O", "4e", 0.2651, 0.7207, 0.037], ["O", "4e", 0.3166, 0.2264, 0.0352]], "relaxed_in": "r²SCAN", "starting_structure": "a calculated one from the Alexandria database", "slab": {"atoms": 40, "thickness_A": 11.3, "surface_cell": {"a": 5.68, "b": 8.13, "gamma": 90.1}}}, "values": {"surface_energy_J_per_m2": 0.38, "work_function_eV": null, "tensile_surface_stress_averaged_over_directions_N_per_m": 0.0, "outer_atoms_move_out_from_slab_middle_A": {"O": -0.24}, "moment_within_spheres_of_topmost_atoms_μB": {"Mo": 0.0}, "their_moment_within_spheres_in_the_crystal_μB": {"Mo": 1.06}}, "ground_state": {"method": "r²SCAN", "program": "dft", "energy_above_hull_meV_per_atom": 83, "magnetic_order": "ferromagnetic", "kind_of_order_is_decided_in_this_method": false}, "notes_on_the_results": {"notes": ["The crystal has next to no gap, but the slab has one of 0.61 eV, and its Fermi level is taken at the middle of that. So its levels are unreliable, and aren't given as values.", "The atoms of so soft a crystal can stay where the learned potential left them, with forces under the limit, so the outer atoms' moves are unsure.", "The remaining notes are on the crystal's structure and ground state.", "The magnetic order is undecided, since the lowest states are too close to rank with confidence.", "The gap depends on the order: in r²SCAN and on the same k-points, another state, with opposed spins and no net moment, has a gap of 0.39 eV.", "Without a U, the gap in r²SCAN of a compound with moments on an open d shell can be several times too narrow."]}, "run_times": {"this_property": ["The learned potential PET-OMat, first guess at the structure, which DFT may not use (20 atoms): 11 s on 4 vCPUs (Intel Xeon).", "The learned potential PET-OMat, screening and relaxations of candidate slabs, 3 runs (at most 96 atoms): from 90 s (1 face) to 4.2 min (14 faces) on 16 vCPUs, summing to 8.6 min.", "r²SCAN relaxation in a fixed cell, 4 runs (spin-polarised, cell with vacuum): from 2.4 min (40 atoms, 35 k-points, 8 steps) to 5.4 min (60 atoms, 28 k-points, 8 steps) on 16 vCPUs (AMD EPYC), summing to 15 min.", "r²SCAN single point, 7 runs (spin-polarised): from 78 s (20 atoms, 840 k-points) to 7.4 min (60 atoms, 60 k-points, cell with vacuum) on 16 vCPUs (AMD EPYC), summing to 23 min.", "r²SCAN single point with band energies, 3 runs (spin-polarised, cell with vacuum): from 3.9 min (40 atoms, 70 k-points, bands at 29 k-points) to 8.3 min (60 atoms, 60 k-points, bands at 22 k-points) on 16 vCPUs (AMD EPYC), summing to 20 min.", "Together these used 18 vCPU-hours.", "These runs were for 4 cuts of its faces together."]}}